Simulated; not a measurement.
{"formula": "CoH10As4O16", "space_group": "P-1", "property": "magnetic ground state among collinear orders", "method": {"name": "r²SCAN+U+rVV10 (U = 2.3 eV on Co)", "program": "dft", "known_error": "On oxides and halides with a U in our tests, it told rightly whether a magnet has a net moment or is an antiferromagnet in 158 of 184, missed measured ordered moments by 0.3 μB on average, and gave an order to 10 of 11 that really have none. Its competing phases and elements may have used any of our builds. Put on one zero, their energies agreed within 0.13 meV per atom in nine of ten, but about one magnetic run in fifty ended in another state."}, "notes": ["The moments are spins alone, and a site's is that within a sphere whose radius is about 0.4 of its atom's shortest bond.", "In our tests on oxides, the gap in r²SCAN with a U missed measured ones by 0.5 eV on average, and was about as often too wide as too narrow."], "caution": "Some of these results are doubtful; see the notes after them.", "structure": {"cell": {"a": 5.445, "b": 7.295, "c": 8.205, "alpha": 99.9, "beta": 98.53, "gamma": 92.49}, "sites": [["Co", "1a", 0, 0, 0], ["H", "2i", 0.0085, 0.3627, 0.2401], ["H", "2i", 0.2164, 0.1377, 0.5627], ["H", "2i", 0.3509, 0.3249, 0.9562], ["H", "2i", 0.3832, 0.9036, 0.2648], ["H", "2i", 0.4144, 0.4188, 0.3588], ["As", "2i", 0.0407, 0.3251, 0.7453], ["As", "2i", 0.4221, 0.8313, 0.777], ["O", "2i", 0.0924, 0.2299, 0.5476], ["O", "2i", 0.135, 0.817, 0.823], ["O", "2i", 0.1203, 0.4858, 0.2807], ["O", "2i", 0.1197, 0.8261, 0.1744], ["O", "2i", 0.3155, 0.4082, 0.8705], ["O", "2i", 0.3458, 0.1622, 0.0646], ["O", "2i", 0.4322, 0.6456, 0.6182], ["O", "2i", 0.4494, 0.0266, 0.6868]], "relaxed_in": "r²SCAN+U+rVV10 (U = 2.3 eV on Co)", "starting_structure": "a calculated one from the Open Quantum Materials Database"}, "values": {"magnetic_order": "antiferromagnetic", "kind_of_order_is_decided_in_this_method": true, "net_moment_μB_per_formula_unit": 0.0, "site_moments_μB": {"Co": [2.62, -2.62]}, "list_of_orders": [{"order": "the ground state's order (spins opposed in all of the Co–Co pairs at 5.44 Å, all at 7.30 Å and none at 8.20 Å)", "energy_meV_per_magnetic_atom": -1.2}, {"order": "spins opposed in all of the Co–Co pairs at 5.44 Å, all at 7.30 Å and all at 8.20 Å", "energy_meV_per_magnetic_atom": -1.2}, {"order": "spins opposed in all of the Co–Co pairs at 5.44 Å, none at 7.30 Å and all at 8.20 Å", "energy_meV_per_magnetic_atom": -1.1}, {"order": "spins opposed in all of the Co–Co pairs at 5.44 Å, none at 7.30 Å and none at 8.20 Å", "energy_meV_per_magnetic_atom": -1.1}, {"order": "parallel spins", "energy_meV_per_magnetic_atom": 0}]}, "ground_state": {"method": "r²SCAN+U+rVV10", "program": "dft", "energy_above_hull_meV_per_atom": 16}, "notes_on_the_results": {"notes": ["By their coarse meshes of k-points, the list's energies can be several meV off.", "Spins are opposed in all of the Co–Co pairs at 5.44 Å and in all at 7.30 Å. The spins form alternating (1 −1 0) layers, 4.5 Å apart.", "This is the lowest state found from nine collinear starts. The list's distances and energies, per Co, are from rougher runs with fewer k-points, on the structure relaxed from parallel spins. With the full k-points, and relaxed only where that promised a gain, this state lies 1.2 meV per Co below parallel spins. Relaxing this order promised next to no gain, so its structure is the one to which the parallel start relaxed. The list leaves out further states, from −0.1 up.", "The electrons with a U may settle in several states, and this is the lowest that a search found in this cell."]}}